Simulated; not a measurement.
{"series": "A molecule breaks one of a surface atom's bonds (the etchant: Cl₂; the proton's relay: none; the surface: Si(100)-(2×1), with one Cl on each dimer atom; the site: 1; the bond: to *Si (a back bond); the atom's end groups: Cl; the atom's bonds to the solid: 3)", "what_changes": "the reacting element", "about": "These values are gathered from the members' own records, and the series may have further members that aren't given here. A pair of members is compared in the methods that have both. The methods disagree on it if two put it in opposite orders, each by more than any stated margin, and it's otherwise too close to tell if one is within that margin. Signs are counted likewise. A percentage is null where the mean size is within the margin. Agreement between methods doesn't show that they're right.", "quantities": [{"quantity": "the adsorption energy, in eV", "methods_and_checks": [{"for": ["C"], "about": "Plane-wave PAW DFT on slabs in VASP 6.6.1, with no zero-point terms. A learned potential proposed the structures, r²SCAN+rVV10 converged them, and any other method is a single point on those. Where 17 saddles from the same search were set against experiments, mostly for small molecules on silicon and metals, r²SCAN+rVV10's energy from the gas was off by 0.38 eV on average (70% of their mean size), and too low in 16. Against seven measured activation energies of eliminations from silanes, halodisilanes and germanes in the gas, r²SCAN+rVV10 with zero-point terms was off by 0.18 eV on average (8%), and missed our mark on the changes between like reactions (0.28 eV off, or about 100% of their mean size). On those molecules ωB97M-V (7%) and CCSD(T) (5%) met our marks. The highest step of one atom's removal didn't predict the measured activation energies of eight whole etches of Si and SiO₂, and missed our mark. Three of those, all by halogens or their atoms, had a stage for which no path to a stable product was found, and the other five were off by 0.8 eV on average (about 80%). These checks, and any counts of repeated searches, are from calculations in our DFT code, another code. The quickest 26 of 28 steps that were searched afresh in both codes had the same sort of outcome, though in one a search found only a part of the path. Their r²SCAN+rVV10 barriers and other energies differed by a mean 0.018 eV (under 2%), and by at most 0.05 eV but for two reaction energies (0.13 and 0.28 eV), whose searches probably found different products. The other 2 weren't compared. RPBE has no dispersion term, so can put a state that dispersion binds, as it does a large adsorbed molecule, far too high. The methods' agreement is therefore also counted without it."}, {"for": ["Sn"], "about": "Plane-wave PAW DFT on slabs in VASP 6.6.1, with no zero-point terms. A learned potential proposed the structures, r²SCAN+rVV10 converged them, and any other method is a single point on those. Where 17 saddles from the same search were set against experiments, mostly for small molecules on silicon and metals, r²SCAN+rVV10's energy from the gas was off by 0.38 eV on average (70% of their mean size), and too low in 16. Against seven measured activation energies of eliminations from silanes, halodisilanes and germanes in the gas, r²SCAN+rVV10 with zero-point terms was off by 0.18 eV on average (8%), and missed our mark on the changes between like reactions (0.28 eV off, or about 100% of their mean size). On those molecules ωB97M-V (7%) and CCSD(T) (5%) met our marks. The highest step of one atom's removal didn't predict the measured activation energies of eight whole etches of Si and SiO₂, and missed our mark. Three of those, all by halogens or their atoms, had a stage for which no path to a stable product was found, and the other five were off by 0.8 eV on average (about 80%). These checks, and any counts of repeated searches, are from calculations in our DFT code, another code. The quickest 26 of 28 steps that were searched afresh in both codes had the same sort of outcome, though in one a search found only a part of the path. Their r²SCAN+rVV10 barriers and other energies differed by a mean 0.018 eV (under 2%), and by at most 0.05 eV but for two reaction energies (0.13 and 0.28 eV), whose searches probably found different products. The other 2 weren't compared. RPBE has no dispersion term, so can put a state that dispersion binds, as it does a large adsorbed molecule, far too high. The methods' agreement is therefore also counted without it. A value “on a cluster” is a hybrid's on the slab, corrected to the named method on a cluster that is cut from it, and so isn't independent of that hybrid's."}], "members": [{"member": "C", "note": "Its own record lists a doubt. A search for the etchant's first reaction there has a record of its own.", "r²SCAN+rVV10": -0.21, "HSE06-D3(BJ)": -0.2, "rev-vdW-DF2": -0.2, "RPBE": 0.12}, {"member": "Sn", "note": "Its own record lists a doubt.", "r²SCAN+rVV10": -0.22, "HSE06-D3(BJ)": -0.2, "rev-vdW-DF2": -0.21, "RPBE": 0.09, "ωB97M-V on a cluster": -0.17}], "agreement": {"margin": 0.03, "all methods but RPBE and ωB97M-V on a cluster": {"on_each_member's_sign": {"agree": 2, "disagree": 0}, "on_each_pair's_order": {"agree": 0, "disagree": 0, "too_close_to_tell": 1}}, "all methods": {"on_each_member's_sign": {"agree": 0, "disagree": 2}, "on_each_pair's_order": {"agree": 0, "disagree": 0, "too_close_to_tell": 1}}, "HSE06-D3(BJ) against r²SCAN+rVV10": {"on_each_member's_sign": {"agree": 2, "disagree": 0}, "on_each_pair's_order": {"agree": 0, "disagree": 0, "too_close_to_tell": 1}, "mean_difference": 0.015, "mean_absolute_difference_as_percent_of_the_mean_size": 7.0, "mean_absolute_difference_in_changes_between_members_as_percent_of_their_mean_size": null}, "rev-vdW-DF2 against r²SCAN+rVV10": {"on_each_member's_sign": {"agree": 2, "disagree": 0}, "on_each_pair's_order": {"agree": 0, "disagree": 0, "too_close_to_tell": 1}, "mean_difference": 0.01, "mean_absolute_difference_as_percent_of_the_mean_size": 4.7, "mean_absolute_difference_in_changes_between_members_as_percent_of_their_mean_size": null}, "RPBE against r²SCAN+rVV10": {"on_each_member's_sign": {"agree": 0, "disagree": 2}, "on_each_pair's_order": {"agree": 0, "disagree": 0, "too_close_to_tell": 1}, "mean_difference": 0.32, "mean_absolute_difference_as_percent_of_the_mean_size": 148.8, "mean_absolute_difference_in_changes_between_members_as_percent_of_their_mean_size": null}}}, {"quantity": "the reaction energy, in eV", "methods_and_checks": [{"for": ["C"], "about": "Plane-wave PAW DFT on slabs in VASP 6.6.1, with no zero-point terms. A learned potential proposed the structures, r²SCAN+rVV10 converged them, and any other method is a single point on those. Where 17 saddles from the same search were set against experiments, mostly for small molecules on silicon and metals, r²SCAN+rVV10's energy from the gas was off by 0.38 eV on average (70% of their mean size), and too low in 16. Against seven measured activation energies of eliminations from silanes, halodisilanes and germanes in the gas, r²SCAN+rVV10 with zero-point terms was off by 0.18 eV on average (8%), and missed our mark on the changes between like reactions (0.28 eV off, or about 100% of their mean size). On those molecules ωB97M-V (7%) and CCSD(T) (5%) met our marks. The highest step of one atom's removal didn't predict the measured activation energies of eight whole etches of Si and SiO₂, and missed our mark. Three of those, all by halogens or their atoms, had a stage for which no path to a stable product was found, and the other five were off by 0.8 eV on average (about 80%). These checks, and any counts of repeated searches, are from calculations in our DFT code, another code. The quickest 26 of 28 steps that were searched afresh in both codes had the same sort of outcome, though in one a search found only a part of the path. Their r²SCAN+rVV10 barriers and other energies differed by a mean 0.018 eV (under 2%), and by at most 0.05 eV but for two reaction energies (0.13 and 0.28 eV), whose searches probably found different products. The other 2 weren't compared. RPBE has no dispersion term, so can put a state that dispersion binds, as it does a large adsorbed molecule, far too high. The methods' agreement is therefore also counted without it."}, {"for": ["Sn"], "about": "Plane-wave PAW DFT on slabs in VASP 6.6.1, with no zero-point terms. A learned potential proposed the structures, r²SCAN+rVV10 converged them, and any other method is a single point on those. Where 17 saddles from the same search were set against experiments, mostly for small molecules on silicon and metals, r²SCAN+rVV10's energy from the gas was off by 0.38 eV on average (70% of their mean size), and too low in 16. Against seven measured activation energies of eliminations from silanes, halodisilanes and germanes in the gas, r²SCAN+rVV10 with zero-point terms was off by 0.18 eV on average (8%), and missed our mark on the changes between like reactions (0.28 eV off, or about 100% of their mean size). On those molecules ωB97M-V (7%) and CCSD(T) (5%) met our marks. The highest step of one atom's removal didn't predict the measured activation energies of eight whole etches of Si and SiO₂, and missed our mark. Three of those, all by halogens or their atoms, had a stage for which no path to a stable product was found, and the other five were off by 0.8 eV on average (about 80%). These checks, and any counts of repeated searches, are from calculations in our DFT code, another code. The quickest 26 of 28 steps that were searched afresh in both codes had the same sort of outcome, though in one a search found only a part of the path. Their r²SCAN+rVV10 barriers and other energies differed by a mean 0.018 eV (under 2%), and by at most 0.05 eV but for two reaction energies (0.13 and 0.28 eV), whose searches probably found different products. The other 2 weren't compared. RPBE has no dispersion term, so can put a state that dispersion binds, as it does a large adsorbed molecule, far too high. The methods' agreement is therefore also counted without it. A value “on a cluster” is a hybrid's on the slab, corrected to the named method on a cluster that is cut from it, and so isn't independent of that hybrid's."}], "members": [{"member": "C", "note": "Its own record lists a doubt. A search for the etchant's first reaction there has a record of its own.", "r²SCAN+rVV10": -0.39, "HSE06-D3(BJ)": -0.34, "rev-vdW-DF2": -0.38, "RPBE": 1.08}, {"member": "Sn", "note": "Its own record lists a doubt.", "r²SCAN+rVV10": -1.64, "HSE06-D3(BJ)": -1.45, "rev-vdW-DF2": -1.53, "RPBE": -0.29, "ωB97M-V on a cluster": -1.54}], "agreement": {"margin": 0.03, "all methods but RPBE and ωB97M-V on a cluster": {"on_each_member's_sign": {"agree": 2, "disagree": 0}, "on_each_pair's_order": {"agree": 1, "disagree": 0}}, "all methods": {"on_each_member's_sign": {"agree": 1, "disagree": 1}, "on_each_pair's_order": {"agree": 1, "disagree": 0}}, "HSE06-D3(BJ) against r²SCAN+rVV10": {"on_each_member's_sign": {"agree": 2, "disagree": 0}, "on_each_pair's_order": {"agree": 1, "disagree": 0}, "mean_difference": 0.12, "mean_absolute_difference_as_percent_of_the_mean_size": 11.8, "mean_absolute_difference_in_changes_between_members_as_percent_of_their_mean_size": 11.2}, "rev-vdW-DF2 against r²SCAN+rVV10": {"on_each_member's_sign": {"agree": 2, "disagree": 0}, "on_each_pair's_order": {"agree": 1, "disagree": 0}, "mean_difference": 0.06, "mean_absolute_difference_as_percent_of_the_mean_size": 5.9, "mean_absolute_difference_in_changes_between_members_as_percent_of_their_mean_size": 8.0}, "RPBE against r²SCAN+rVV10": {"on_each_member's_sign": {"agree": 1, "disagree": 1}, "on_each_pair's_order": {"agree": 1, "disagree": 0}, "mean_difference": 1.41, "mean_absolute_difference_as_percent_of_the_mean_size": 138.9, "mean_absolute_difference_in_changes_between_members_as_percent_of_their_mean_size": 9.6}}}]}